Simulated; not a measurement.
{"formula": "SrCrF5", "space_group": "P2_12_12_1", "property": "band gap", "method": {"name": "HSE06, without phonons or spin–orbit coupling", "program": "dft", "known_error": "In our tests on 44 magnetic insulators of 3d metals, HSE06 missed the measured gap, mostly an edge of absorption, by 0.7 eV on average, and was usually too wide."}, "notes": ["HSE06's band edges were sought on its k-mesh, at points where the ground state's bands lie at or near their edges, and where its own levels pointed to a narrower gap. So a place that symmetry doesn't fix is usually taken from those bands, and is only rough.", "Excitations within a partly filled d shell can absorb light far below this gap.", "Coordinates of k are in the reciprocal axes of the conventional cell.", "The remaining notes are on the crystal's structure and ground state.", "r²SCAN+U can choose the wrong magnetic order, or give one to a crystal that really has none."], "caution": "The crystal's structure or ground state is in some doubt; see the notes after the results.", "structure": {"cell": {"a": 4.989, "b": 5.591, "c": 13.292}, "sites": [["Sr", "4a", 0.2437, 0.1558, 0.3412], ["Cr", "4a", 0.1738, 0.8614, 0.5883], ["F", "4a", 0.0068, 0.1236, 0.5244], ["F", "4a", 0.0793, 0.3688, 0.8068], ["F", "4a", 0.0641, 0.1338, 0.9791], ["F", "4a", 0.1219, 0.9328, 0.1691], ["F", "4a", 0.159, 0.3955, 0.1555]], "relaxed_in": "r²SCAN+U (U = 1 eV on Cr)", "starting_structure": "a guess, made by putting other elements into another crystal's structure, and relaxing or resizing it with learned potentials"}, "values": {"band_gap_eV": 5.81, "gap_type": "indirect, but nearly direct", "valence_top_at": "zone-boundary point k = (0.5, 0.5, 0)", "conduction_bottom_at": "near k = (0.19, 0, 0.16)", "least_direct_gap_eV": 5.83, "least_direct_gap_at": "zone-boundary point k = (0.5, 0.5, 0)", "sizes_of_the_largest_moments_within_atomic_spheres_μB": {"Cr": 2.39}}, "ground_state": {"method": "r²SCAN+U", "program": "dft", "energy_above_hull_meV_per_atom": 0, "band_gap_eV": 4.03, "magnetic_order": "antiferromagnetic", "kind_of_order_is_decided_in_this_method": false}, "notes_on_the_results": {"notes": ["The remaining notes are on the crystal's structure and ground state.", "The magnetic order is undecided, since the lowest states are too close to rank with confidence.", "The gap depends on the order: in r²SCAN+U and on the same k-points, another state, with a net moment of 1.5 μB per formula unit, has a gap that is 0.31 eV narrower."]}, "run_times": {"this_property": ["HSE06 single point with band energies (28 atoms, 18 k-points, bands at 8 k-points, spin-polarised): 79 s on 16 vCPUs (AMD EPYC)."]}}